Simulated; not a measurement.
{"film": "Ni", "face": "Ni(111)", "precursor": "NiCl2", "co_reactants": ["HI", "H2"], "about": "A calculated cycle of thermal atomic layer deposition (ALD), in growth on one face of the film itself, so it says nothing of nucleation on another material. Its values are calculated, and use a measurement only where they say so. The precursor and the process may never have been tried, and volatility wasn't calculated. * marks an adsorbed species, (g) a gas and (s) a solid. Formulas show which atoms are joined, and no multiple bonds.", "caveat": "In rev-vdW-DF2's tests of this slab with Cl, CO and an adatom, a finer k-mesh than the energies' moved an energy of adsorption by up to 0.01 eV (0.8%), a wider cell (where the site was the same) by 0.007 eV (0.4%), and more held layers by 0.01 eV (0.6%), where the percentages are of those energies' mean size. r²SCAN+rVV10 makes the clean slab a stronger magnet than rev-vdW-DF2 does (0.81 μB an atom against 0.65), and can stand apart on it: counted from CH₄ and H₂, it puts a C atom 0.48 eV higher, against at most 0.13 on the pure metals without spin.", "series": ["Thermal ALD on Ni(111) with HI and then H2, in which the metal's precursor changes", "Thermal ALD on Ni(111) from NiCl2, in which the co-reactant changes", "Thermal ALD from NiCl2 and HI and then H2, in which the film or its face changes"], "conditions": "NiCl2 at 10 Pa for 2 s, then HI at 100 Pa for 10 s, then H2 at 100 Pa for 10 s, each followed by 5 s in vacuum. Single NiCl2 units are in equilibrium with larger molecules, which are taken to land as such units with no barrier.", "method": {"slab": "The slab was cut from the crystal at rev-vdW-DF2's lattice (a = 3.497 Å), and is 6.1 Å thick, with its lowest 50% of atoms held. It's a magnet in rev-vdW-DF2, with up to 0.7 μB on an atom, and the learned potentials that proposed its structures take no spin.", "dft": "Plane-wave PAW DFT in our DFT code. Each adsorbed fragment and each step was calculated alone on a slab about 11 to 14 Å wide. Learned potentials proposed poses and paths, and rev-vdW-DF2 gave the structures and the adsorbates' harmonic vibrations. r²SCAN+rVV10, optB88-vdW and RPBE are single points on those. optB88-vdW is close kin to rev-vdW-DF2, so their agreement shows little. RPBE has no dispersion, and can leave a molecule unbound on those structures, which acts as a false barrier to its landing, so its kinetics means little for bulky precursors.", "network": "The steps were listed by rule: the loss of each ligand, the scissions of small fragments, chosen transfers of H and of ligands, and the ways to volatile products. A step outside that list may be faster. A metal complex or silane that any of our cycles doses is taken only in the pose in which it lands, even where a step makes it on the face. Some have a form that is lower by 0.2 to about 2 eV, so such a step can be far too slow.", "rates": "Harmonic transition-state theory, on the adsorbates' own modes less a saddle's lowest, with those under 50 cm⁻¹ raised to that, and ideal gases with their full entropy. There's no tunnelling, and equivalent paths count once. Diffusion and a molecule's landing in its adsorbed state are assumed to have no barrier. An atom joins or leaves a solid, with no barrier, as a bare adatom. On a flat face a lone one usually lies well above the solid, so the last ligand may leave more easily at a real step or island. A metal atom can also do so with one of the face's O, as at a kink, and in a further run with one halogen. Either can give etching, which may or may not be real. Where DFT's layers of a compound film's own elements, or of Al or Zn, gather into islands, atoms also pass straight between those and the solids, which can speed etching as well as growth, though a step's values are a lone adatom's. Other atoms first have to leave theirs.", "simulation": "Our own mean-field rate equations, with 15 sites a nm² and nothing fitted to measurements, ran from the clean face for up to 100 cycles. Residues can go on building up for thousands, so even a growth that isn't marked as still changing may later fall, or stop. By-products never return, one with a metal, Si or B but no C or H leaves no faster than its vapour pressure in that functional allows (where it isn't also a reactant, and the calculated solids and 100 Pa of O2 can make it up; RPBE's is often many powers of ten above the others', and can give false etching), and the face keeps its structure. In a cycle, residues stay on top and block the face, and a solid that their chemical potentials favour is only noted. The precursor was also run by itself, on the steps that all its cycles on this face share, and once more with its metal's carbides, nitrides, oxides and phosphides free to grow and one atomic layer of the film within reach. Any carbon of its own can also become graphite, with no barrier, in a third such run, and in no other. In those three its own O, and its N except on a nitride, are crowded as its other fragments are. No other solid has a surface of its own, so the model can miss the growth of an oxide that ends a real window. The cycles ended sooner only where they repeated exactly, or were very slow to integrate. Any others are marked as still changing if their deposit varied by over 5% plus 0.005 atoms a nm² in the last 30, unless they swing. A swing's mean can depend on the time steps. Bare foreign adatoms that are under 1e-20 a site name no solid, unless the face also holds islands of them, or bare carbon chains.", "crowding": "A fragment's binding weakens as in DFT's layers of it, or of one with the same two or more atoms other than H, and steeply beyond the densest, which a small cell can make too sharp for a large ligand. Any other, and NH3, is raised by the layer's spreading pressure times its van der Waals footprint, and if it's volatile by at most its binding. Any attraction in DFT's layers is left out, unless single atoms gather into islands. A gas with a calculated vapour pressure counts as volatile above 1e-4 Pa, a sharp switch that can itself start or stop the growth. Only this cycle's own layers lend their curves, so another cycle on this face may crowd the same fragment differently. A molecule that may lie on top of the layer takes almost no room, so one that evaporates slowly can pile up past a layer. A metal complex's saddle is raised as its reactants are, and any other by the mean of its two sides. There are no hydrogen bonds between unlike species, so NH3 and H2O are hindered too much. In 5678 of our rev-vdW-DF2 calculations of a fragment or a saddle in a layer of another, made after this rule was chosen, the mean rise was 0.52 eV, and 0.80 eV by this rule, whose mean error was 0.50 eV (77% of the rises' mean size). 40% of those layers were of O, CO, Cl or F, and 75% on pure metals. A full layer can jam, since a step's products need their whole size in it, which can give a false lack of growth. Growth can be very sensitive to those sizes: making one residue 7% smaller cut one cycle's a hundredfold, and giving fragments that differ only in H their own sizes, in place of one, moved some onsets by over 200 K, in several functionals alike. The model also assumes that H crowds only H, that bare metal atoms crowd only each other, that a co-reactant's own O, N, halogen, Si, B, Al or Zn species crowd only each other (but for O beside a halide or oxide precursor), and that all the rest crowd each other. In DFT's layers those groups do crowd each other. The assumption stands in for a real layer's defects and for reactions on top of it, so the groups' amounts can add up to more than a real face holds. One further run has a single group."}, "checks_against_measurements": ["This model missed our pass mark against published processes (70% of each outcome right, and temperatures within 50 K, better than guessing their median and 75% in order). So did an earlier version, whose cases guided its changes. It ran at its own doses, on flat faces, and is fitted to no case, but wasn't built blind to any. Growth counted, self-limited or not, at any temperature that the paper tried, unless one foreign solid stayed favoured. The figures are rev-vdW-DF2's. Its new cases are too few for a pass. Of 6 processes that grew the metal, it grew it in 3, but all of those are just old cases with one more dose. In 6 that grew an oxide or a nitride, it grew no metal, but nothing else either. For 7 precursors, its temperatures of decomposition were a mean 219 K from the published ones (42% of the absolute temperature; +162 K with its sign), or 120 K (23%; +40 K) if their carbon can become graphite, against 85 K for guessing their median. Many of the published ones are only upper bounds, and one is disputed. On the old cases, which are no test of the changes, it grew the metal in 19 of the 24 that did (RPBE in 4, and rev-vdW-DF2 in 2 if every adsorbate crowds every other), and wrongly in 3 of the 11 that didn't. It was off by 78 K (16%; +58 K) in 18 lowest reported temperatures of growth, against 47 K for guessing, and by 267 K (50%; +255 K) in 8 of decomposition, or 126 K (24%; +37 K) with graphite, against 86 K. Temperatures outside 50 to 650 °C count as those ends, and without graphite 9 of the 15 precursors didn't decompose below 650 °C. Most of the processes that grew the metal burn the ligands of Ru, Rh or Ir, and none confirms the model's growth from a chloride, or of a silicide or an aluminide.", "The model also missed our pass mark on published processes for Co, Cu, Ni, Pt, W and four nitrides, with no silicide or aluminide among them. They were listed beforehand, but the model was then changed after runs on closely related cycles, and a few weren't calculated. In rev-vdW-DF2 it grew the metal in 13 of 15 that did (7 if every adsorbate crowds every other, and 4 in RPBE), though two of those were only a Cu precursor's own decomposition. The count stayed at 13 until more of nitrogen's steps were added, which made it 14, but that came after these results had been seen, so the gain is no test. It grew the metal in just 2 of 12 more that had been set aside as poorer tests. It grew a conducting nitride in 2 of 10 that did, and only from 450 °C. Of 28 that gave an oxide, another nitride or nothing, it wrongly grew the conductor in 11 (4 with that crowding), and nothing in 14. With O₂ or O₃ as the only co-reactant, all 12 processes of Co, Cu, Ni and W really gave oxides, but it gave the metal in 7. It was off by a mean 122 K (23% of the absolute temperature; +89 K with its sign) in 11 lowest reported temperatures of growth, most of all on the nitrides, against 79 K for guessing their median. In 11 temperatures of decomposition, many only bounds and none on Cu or Ni, it was off by 264 K (51%; +264 K), or 135 K (26%; +84 K) with graphite, against 66 K. Those figures count as 650 °C the 2 that didn't grow below that, and the 7 that didn't decompose (1 with graphite).", "Against the tabulated enthalpies of 26 whole reactions of 12 precursors (halides, carbonyls and RuO₄), for each molecule of precursor, the mean absolute error was 1.57 eV (47% of the mean size) in rev-vdW-DF2, 1.59 (47%) in r²SCAN+rVV10, 1.94 (57%) in optB88-vdW and 1.76 (52%) in RPBE. Every one was too far uphill in every method, so the methods' spread doesn't show this error. VASP repeated three of them in all but RPBE, and was a further 0.05 to 0.36 eV uphill (2% to 13% of the error). In rev-vdW-DF2, 93 differences between them of over 0.3 eV (5.1 on average) were 15% off, and 95% had the right sign. So rev-vdW-DF2 missed our pass mark (0.5 eV and 15%). For 3 that burn two precursors' ligands, the mean absolute error was 5.53 eV (8.9% of the mean size) in rev-vdW-DF2, 4.46 (7.1%) in r²SCAN+rVV10, 5.67 (9.1%) in optB88-vdW and 4.88 (7.8%) in RPBE. So rev-vdW-DF2 missed our pass mark (the same).", "Against 15 barriers of small molecules on Ru, Rh, Ir and NiAl, derived from measurements (three are those of functionals that match molecular beams, one of them RPBE), the mean absolute error was 0.41 eV (46% of the mean size) in rev-vdW-DF2, 0.50 (55%) in r²SCAN+rVV10, 0.35 (39%) in optB88-vdW and 0.16 (18%) in RPBE. On average rev-vdW-DF2 put the 7 from the gas 0.56 eV (77%) too low, the 5 splittings on the surface 0.29 eV (31%) too low and the 3 recombinations 0.28 eV (22%) too high. In rev-vdW-DF2, 29 differences between them of over 0.2 eV (0.87 on average) were 58% off, and 86% had the right sign. So rev-vdW-DF2 missed our pass mark (0.2 eV and 25%, with differences under 50% off and 85% right in sign). RPBE met it. Trends between faces are barely tested. No measured case had a halogen, a precursor or a large ligand, or was on Mo or a silicide.", "Against 9 binding energies of H, O and small molecules on Ru, Rh and Ir, derived from measurements, the mean absolute error was 0.33 eV (29% of the mean size) in rev-vdW-DF2, 0.49 (43%) in r²SCAN+rVV10, 0.33 (29%) in optB88-vdW and 0.29 (25%) in RPBE. In rev-vdW-DF2, all of them were too strong. RPBE's error is mostly that of NH₃ and two alkanes, which it binds too weakly or not at all. In rev-vdW-DF2, 7 differences between them of over 0.2 eV (0.61 on average) were 25% off, and 100% had the right sign. So rev-vdW-DF2 missed our pass mark (0.2 eV and 25%, with differences under 50% off and 85% right in sign). Trends between faces are barely tested. No measured case had a halogen, a precursor or a large ligand, or was on Mo or a compound."], "this_network": {"fragments": 13, "steps": {"with a saddle": 6, "with an estimated top": 2, "dropped, since a fragment of theirs falls apart by itself": 5}, "layers": 3}, "how_steps_are_given": "Each functional's list is the reaction energy and the barrier (electronic, in eV), and log10 of the rate constant per second at 200, 300 and 400 °C. All are for the bare face, and count from reactants that lie apart, so crowding changes them. A rate is the constant times each reactant's coverage, and a landing's is for one site at its dose's pressure. The bonds and the prefactor are rev-vdW-DF2's, and the prefactor goes with the electronic barrier at 300 °C. The lists of fastest steps rank only scissions, chosen transfers and desorption, and not additions or most other reverse steps, which may be faster.", "cycle": {"simulation": "rev-vdW-DF2's at 250 °C", "outcome": "self-limited growth", "its last cycle's balance for each Ni atom, to two figures, without traces but with side reactions, which an endless supply of gas can make huge": "0.17 [NiCl2]2(g) + 0.66 NiCl2(g) + 33000 HI(g) → Ni(s) + 16000 H2(g) + 16000 I2(g) + 2 HCl(g)", "doubt": "For its gases to leave at 250 °C, the model's crowding has to weaken their binding: I2's by at least 2.3 eV. On a real face they may stay, or react in another way.", "route": "One closed route along that cycle's net flows, for one unit of Ni. Others run beside it, so its net reaction needn't be the balance. On balance this route takes up no HI.", "net": {"reaction": "NiCl2(g) + H2(g) → Ni(s) + 2 HCl(g)", "electronic energy, and free energy at 200, 300 and 400 °C with each gas at 1 bar, in eV": {"rev-vdW-DF2": [-1.43, -1.29, -1.26, -1.24], "r²SCAN+rVV10": [-1.07, -0.93, -0.91, -0.89], "optB88-vdW": [-1.27, -1.13, -1.11, -1.08], "RPBE": [-0.96, -0.82, -0.8, -0.77]}, "agreement": "The functionals agree on the sign at 300 °C, where they differ by up to 0.46 eV, or 45% of its mean size.", "by_other_methods": {"about": "Enthalpy at 298 K, partly from measurement. The gases and the solid's free atoms are in each method, in Gaussians, with rev-vdW-DF2's vibrations. The atoms condense by their elements' measured enthalpies of sublimation (CRC Handbook, 2000), and a compound forms from its elements in rev-vdW-DF2. It has no spin–orbit coupling, whose lowering of a heavy atom would put deposition further downhill. No rate or simulation uses it. Against the tabulated enthalpies of 12 reductions of gaseous halides and oxides by H₂, the mean absolute error was 0.46 eV (20% of the mean size) in ωB97M-V, 0.55 (23%) in ωB97M(2) and 0.35 (15%) in CCSD(T). So ωB97M-V missed our pass mark (0.5 eV and 15%). On the 26 reactions by which the slabs' methods were checked, the mean absolute error was 0.72 eV (21% of the mean size) in ωB97M-V, 0.85 (25%) in ωB97M(2) and 0.32 (9.4%) in CCSD(T). On the 3 that burn ligands, the mean absolute error was 1.68 eV (2.7% of the mean size) in ωB97M-V, 1.68 (2.7%) in ωB97M(2) and 0.32 (2.1%) in CCSD(T) (on the 1 that gave a value). No scored case had Rh or Ir. The double hybrid ωB97M(2) can break down on Ni and Co complexes: it gives 4.0 eV for Ni(CO)4 → Ni + 4 CO, over twice CCSD(T)'s 1.9. No scored case had Co.", "enthalpy_at_25_°C_eV": {"CCSD(T)": -1.19, "ωB97M-V": -1.25, "ωB97M(2)": -1.04}}}, "doses": [{"dose": "NiCl2", "sum": "NiCl2(g) → Ni(s) + 2 Cl*", "steps": [{"step": "NiCl2(g) → NiCl2*", "rev-vdW-DF2": [-3.18, 0.0], "r²SCAN+rVV10": [0.0], "optB88-vdW": [-3.14, 0.0, 3.5], "RPBE": [-1.83, 0.0, 3.9]}, {"step": "NiCl2* → NiCl* + Cl*", "rev-vdW-DF2": [0.14, 0.32, 9.3, 9.8, 10.3], "r²SCAN+rVV10": [0.07, 0.27, 9.8, 10.3, 10.6], "optB88-vdW": [0.14, 0.32, 9.3, 9.9, 10.3], "RPBE": [0.12, 0.31, 9.4, 10.0, 10.4], "bonds_at_the_saddle": "Ni–Cl 2.81 Å", "log10_prefactor": 12.7}, {"step": "NiCl* → Ni* + Cl*", "rev-vdW-DF2": [0.01, 0.23, 9.9, 10.4, 10.7], "r²SCAN+rVV10": [-0.02, 0.14, 10.9, 11.2, 11.4], "optB88-vdW": [0.05, 0.28, 9.5, 10.0, 10.4], "RPBE": [0.12, 0.37, 8.5, 9.1, 9.6], "bonds_at_the_saddle": "Ni–Cl 2.77 Å", "log10_prefactor": 12.4}, {"step": "Ni* → Ni(s)", "reaction_energy_eV": {"rev-vdW-DF2": -1.17, "r²SCAN+rVV10": -1.26, "optB88-vdW": -1.11, "RPBE": -1.05}}]}, {"dose": "H2", "sum": "H2(g) + 2 Cl* → 2 HCl(g)", "steps": [{"step": "H2(g) → H2*", "rev-vdW-DF2": [-0.26, 0.0, 5.8, 5.7, 5.7], "r²SCAN+rVV10": [-0.35, 0.0, 5.8, 5.7, 5.7], "optB88-vdW": [-0.2, 0.0, 5.8, 5.7, 5.7], "RPBE": [0.0, 0.0, 4.2, 4.4, 4.5]}, {"step": "H2* → 2 H*, with no saddle by assumption", "note": "Many starts of H2* fell apart as they relaxed on the learned potential PET-MAD, so the simulation lets it split and rejoin with no saddle, beside any path that has one. DFT didn't test that.", "reaction_energy_eV": {"rev-vdW-DF2": -0.82, "r²SCAN+rVV10": -0.85, "optB88-vdW": -0.79, "RPBE": -0.76}}, {"step": "Cl* + H* → HCl*", "times": "2", "note": "Its top isn't a converged saddle, but is held where a learned potential's was.", "rev-vdW-DF2": [1.69, 1.76, -0.1], "r²SCAN+rVV10": [1.96, 2.07, -6.8, -2.8, 0.0], "optB88-vdW": [1.63, 1.68, -2.6, 0.6, 2.9], "RPBE": [1.41, 1.41, 0.2, 3.0, 5.0], "log10_prefactor": 15.4}, {"step": "HCl* → HCl(g)", "times": "2", "rev-vdW-DF2": [0.23, 0.23, 11.3, 11.6, 11.8], "r²SCAN+rVV10": [0.32, 0.32, 10.4, 10.8, 11.1], "optB88-vdW": [0.26, 0.26, 11.0, 11.4, 11.6], "RPBE": [-0.19, 0.0, 13.0, 13.1, 13.1], "log10_prefactor": 13.7}]}]}, "competing_reactions": {"fastest_steps_of_each_reactant_and_ligand": {"NiCl2*": [{"step": "NiCl2* → NiCl* + Cl*", "values": "as above"}, {"step": "NiCl2* + H* → NiCl* + HCl*", "note": "Its top is the highest of several saddles.", "rev-vdW-DF2": [1.83, 1.87, -5.4, -1.8, 0.7], "r²SCAN+rVV10": [2.04, 2.1, -7.9, -3.9, -1.1], "optB88-vdW": [1.77, 1.78, -4.5, -1.0, 1.4], "RPBE": [1.53, 1.53, -1.3, 1.8, 3.9], "bonds_at_the_saddle": "Ni–Cl 3.53 Å, Cl–H 1.30 Å", "log10_prefactor": 14.6}, {"step": "NiCl2* → NiCl2(g)", "rev-vdW-DF2": [3.18, 3.18, -16.5, -10.7, -6.7], "r²SCAN+rVV10": [-17.1, -11.3, -7.2], "optB88-vdW": [3.14, 3.14, -16.1, -10.4, -6.4], "RPBE": [1.83, 1.83, -2.2, 1.1, 3.3], "log10_prefactor": 17.2}], "HI*": [{"step": "HI* → H* + I*, with no saddle by assumption", "note": "Many starts of HI* fell apart as they relaxed on the learned potential PET-MAD, so the simulation lets it split and rejoin with no saddle, beside any path that has one. DFT didn't test that.", "reaction_energy_eV": {"rev-vdW-DF2": -1.99, "r²SCAN+rVV10": -2.26, "optB88-vdW": -1.96, "RPBE": -1.89}}, {"step": "HI* → HI(g)", "rev-vdW-DF2": [0.61, 0.61, 8.7, 9.7, 10.4], "r²SCAN+rVV10": [0.66, 0.66, 8.1, 9.2, 10.0], "optB88-vdW": [0.59, 0.59, 8.9, 9.8, 10.5], "RPBE": [-0.05, 0.0, 13.0, 13.1, 13.1], "log10_prefactor": 15.0}], "H2*": [{"step": "H2* → 2 H*", "rev-vdW-DF2": [-0.82, 0.07, 13.0, 13.1, 13.1], "r²SCAN+rVV10": [-0.85, 0.07, 13.0, 13.1, 13.1], "optB88-vdW": [-0.79, 0.1, 12.8, 12.9, 12.9], "RPBE": [-0.76, 0.09, 12.9, 13.0, 13.0], "bonds_at_the_saddle": "H–H 1.13 Å", "log10_prefactor": 13.7}, {"step": "H2* → H2(g)", "rev-vdW-DF2": [0.26, 0.26, 11.8, 12.2, 12.4], "r²SCAN+rVV10": [0.35, 0.35, 10.9, 11.4, 11.7], "optB88-vdW": [0.2, 0.2, 12.5, 12.7, 12.9], "RPBE": [0.0, 0.0, 13.0, 13.1, 13.1], "log10_prefactor": 14.4}]}, "the_precursor_alone": {"about": "One dose and purge of the precursor on the clean face at 400 °C, in rev-vdW-DF2's simulation.", "gases_given_off_less_taken_up_per_nm2": {"NiCl2(g)": -6.2, "[NiCl2]2(g)": -0.019}, "left_on_each_nm2": {"Cl*": 7.7}, "doubt": "For its gases to leave at 400 °C, the model's crowding has to weaken their binding: Cl2's by at least 2.2 eV. On a real face they may stay, or react in another way.", "one_of_its_routes": "NiCl2(g) → Ni(s) + 2 Cl*", "steps": [{"step": "NiCl2(g) → NiCl2*", "values": "as above"}, {"step": "NiCl2* → NiCl* + Cl*", "values": "as above"}, {"step": "NiCl* → Ni* + Cl*", "values": "as above"}, {"step": "Ni* → Ni(s)", "values": "as above"}]}, "by_thermodynamics": {"about": "Each reactant's most favourable overall reaction by itself or with the film, whatever its rate, among the calculated solids and this network's gases, by rev-vdW-DF2's free energy at 300 °C.", "NiCl2": {"reaction": "NiCl2(g) → NiCl2(s)", "electronic energy, and free energy at 200, 300 and 400 °C with each gas at 1 bar, in eV": {"rev-vdW-DF2": [-2.03, -1.04, -0.84, -0.64], "r²SCAN+rVV10": [-2.61, -1.61, -1.41, -1.22], "optB88-vdW": [-2.18, -1.18, -0.99, -0.79], "RPBE": [-0.91, 0.09, 0.29, 0.48]}, "agreement": "The functionals disagree on the sign at 300 °C, where they differ by up to 1.70 eV, or 193% of its mean size."}, "HI": {"reaction": "1/2 Ni(s) + HI(g) → 1/2 NiI2(s) + 1/2 H2(g)", "electronic energy, and free energy at 200, 300 and 400 °C with each gas at 1 bar, in eV": {"rev-vdW-DF2": [-0.57, -0.11, -0.03, 0.06], "r²SCAN+rVV10": [-0.88, -0.43, -0.34, -0.26], "optB88-vdW": [-0.7, -0.25, -0.16, -0.08], "RPBE": [-0.14, 0.31, 0.4, 0.48]}, "agreement": "The functionals disagree on the sign at 300 °C, where they differ by up to 0.74 eV, or 318% of its mean size."}, "H2": "none"}, "decomposition_in_the_gas": {"method": "Single points in Gaussian bases in our DFT code, on PBE0-D3(BJ) structures, for the single steps that a search with the learned potential OrbMol-v2 found likeliest. Saddles have transition-state theory's rates, and bonds that break without one a ceiling, from rejoining at every collision. The rates are for 10 Pa of the vapour in 100 Pa of N2, and are forward ones alone, so less is lost where the products rejoin. Surfaces, chains and routes of several steps aren't counted, and can be far faster. Against 5 measured rates of silanes' and aluminium alkyls' eliminations at high pressure, the rates were off by a mean factor of 18.1 in ωB97M-V, 19.8 in PBE0-D3(BJ) and 86.0 in r²SCAN-D4. As free-energy barriers, in ωB97M-V, 8 differences between them of over 0.2 eV (0.68 on average) were 29% off, and 100% had the right sign. So ωB97M-V missed our pass mark (tenfold, with differences under 50% off and 85% right in sign). No transition metal's rate was checked, nor the slowing at low pressure. These rates aren't in the simulation.", "NiCl2": {"fastest_at_400_°C": "NiCl2 → NiCl + Cl", "doubts": ["These are the rates of the route through single NiCl2 alone, and neither the vapour's rate nor a ceiling on it: at 300 °C it's mostly oligomers, which may decompose far faster by themselves."], "log10 of the calculated channels' forward rate per second at 200, 300 and 400 °C": {"ωB97M-V": [-29.8, -21.9, -16.8], "PBE0-D3(BJ)": [-31.4, -23.2, -17.9], "r²SCAN-D4": [-35.1, -26.2, -20.6], "ωB97M(2)": [-28.6, -20.9, -16.0], "CCSD(T)": [-32.5, -24.1, -18.7]}, "notes_on_the_results": {"doubts": ["The splitting of Ni2Cl4 isn't counted as decomposition. In ωB97M-V, under 0.1% of the formula units in 10 Pa are single NiCl2 at 100 °C, and 96.7% at 400 °C. The total lacks their reactions with each other, and the oligomers' own channels."]}}, "HI": {"fastest_at_400_°C": "HI → H + I", "log10 of a ceiling on the calculated channels' forward rate per second at 200, 300 and 400 °C": {"ωB97M-V": [-24.1, -18.8, -15.0], "PBE0-D3(BJ)": [-24.3, -18.9, -15.1], "r²SCAN-D4": [-24.6, -19.2, -15.3], "ωB97M(2)": [-24.9, -19.4, -15.6], "CCSD(T)": [-25.1, -19.6, -15.7]}}, "H2": {"fastest_at_400_°C": "H2 → 2 H", "log10 of a ceiling on the calculated channels' forward rate per second at 200, 300 and 400 °C": {"ωB97M-V": [-39.8, -31.6, -25.8], "PBE0-D3(BJ)": [-38.0, -30.1, -24.5], "r²SCAN-D4": [-39.4, -31.3, -25.6], "ωB97M(2)": [-39.8, -31.6, -25.8], "CCSD(T)": [-40.2, -31.9, -26.1]}}}}, "simulated_growth": {"about": "Simulated every 25 °C. Growth is the metal's atoms a nm² in the last cycle, and counts from 0.15. It's unlimited, as in chemical vapour deposition, if it's over 30 or if a dose of the precursor by itself still deposits over a quarter as much after 200 to 1,900 s of it, on the shared steps, which lack any traps or routes that this cycle's add. That deposit may then still be changing, by tenfold or more. What one reactant deposits otherwise is named at about that share, and etching is a net loss of the metal. Such rates assume an endless supply of gas. Self-limited growth needn't be saturated, since the cycle may clear the residues that stop a reactant by itself. A window is where growth is self-limited, the metal's share of the deposit is within 9 at.% of the film's, the precursor doesn't go on depositing with its residues, and no foreign solid is named. One is named only if it's favoured at the end of every dose (in unlimited growth, of the precursor's), among the elements and the incomplete set of compounds, nearly all binary, that were calculated. The face also has to hold over one atom a nm² of each of its foreign elements, even if only in whole ligands, so a solid may be favoured within a window too. Of several, the one that gains most for each of its atoms is named, though another may be more stable. All four functionals put every checked deposition from a halide, a carbonyl or RuO4 too far uphill, by about half of its enthalpy's mean size, so a lack of growth, or etching, may be false even where they agree.", "doubt": "For this halide the functionals may err downhill. rev-vdW-DF2's enthalpy of NiCl2(g) → Ni(s) + Cl2(g) at 25 °C is 0.29 eV, 63% under CCSD(T)'s 0.78 (which uses the metal's measured sublimation), and optB88-vdW's is near it. So their growth, above all by the precursor alone, may be false or begin too cold. In rev-vdW-DF2 NiCl2's dose is over 10,000 times its vapour pressure at 50 to 275 °C, so it would probably just condense there. The model doesn't let it, so any growth there may be false. Up to 400 °C the film is etched as NiI2 in only some functionals (400 °C in r²SCAN+rVV10; 375 to 400 °C in optB88-vdW; 225 to 400 °C in RPBE), so that may be their error. At 225 °C that gas's vapour pressure is about 1e-5 Pa in rev-vdW-DF2, 1e-8 Pa in r²SCAN+rVV10, 1e-6 Pa in optB88-vdW and 1e9 Pa in RPBE.", "rev-vdW-DF2": {"°C": [100, 150, 200, 250, 300, 350, 400], "Ni in a cycle": [0.021, 0.44, 1.4, 2.0, 3.9, 3.5], "Ni from the precursor alone": [0.02, 0, 0, 0, 0.053, 0.41], "at_125_°C_where_the_cycles_give_no_growth": {"left_on_each_nm2": {"Cl*": 8.0, "I*": 5.2}, "most_limiting_step": "Cl* + H* → HCl*, in the dose and purge of H2. Its barrier on the bare face is 1.76 eV. Made ten times faster both ways, it raises the growth a few cycles later from 0.12 to 0.46, the most of 7 tried that pile up no residue. Over the last 20 of 200 more cycles the mean growth is 0.46 with that haste, and 0.12 without."}}, "r²SCAN+rVV10": {"outcomes": {"50 to 175 °C": "no growth of Ni, with solid NiCl2 favoured", "200 to 375 °C": "self-limited growth", "400 to 650 °C": "etching"}, "°C": [100, 150, 200, 250, 300, 350, 400], "Ni in a cycle": [0, 0.024, 0.28, 0.86, 2.1, 2.0, -0.93], "Ni from the precursor alone": [0.013, 0, 0, 0, 0, 0, 0], "at_175_°C_where_the_cycles_give_no_growth": {"left_on_each_nm2": {"Cl*": 8.4, "I*": 5.4}}}, "optB88-vdW": {"outcomes": {"50 to 100 °C": "no growth of Ni", "125 to 325 °C": "self-limited growth", "350 °C": "unlimited growth", "375 to 650 °C": "etching"}, "°C": [100, 150, 200, 250, 300, 350, 400], "Ni in a cycle": [0.026, 0.53, 1.7, 1.9, 2.6, 0.78, -8.2], "Ni from the precursor alone": [0.017, 0, 0, 0, 0.028, 0.22, 1.1], "at_100_°C_where_the_cycles_give_no_growth": {"left_on_each_nm2": {"Cl*": 8.2, "I*": 5.4}, "most_limiting_step": "Cl* + H* → HCl*, in the dose and purge of H2. Its barrier on the bare face is 1.68 eV. Made ten times faster both ways, it raises the growth a few cycles later from 0.026 to 0.15, the most of 9 tried that pile up no residue. Over the last 20 of 200 more cycles the mean growth is 0.15 with that haste, and 0.026 without."}}, "RPBE": {"outcomes": {"50 to 200 °C": "self-limited growth", "225 to 650 °C": "etching"}, "°C": [100, 150, 200, 250, 300, 350, 400], "Ni in a cycle": [0.7, 1.0, 0.25, -45, -350, -1000, -2100], "Ni from the precursor alone": [0, 0, 0, 0, 0, 0, 0]}, "rev-vdW-DF2, if every adsorbate crowds every other": {"50 to 100 °C": "no growth of Ni", "125 to 350 °C": "self-limited growth", "375 to 500 °C": "unlimited growth", "525 to 650 °C": "etching"}, "rev-vdW-DF2, if a metal atom can join or leave the film with one halogen, as at a kink": {"50 to 125 °C": "no growth of Ni", "150 to 325 °C": "self-limited growth", "350 to 500 °C": "unlimited growth", "525 to 650 °C": "etching"}}, "one_simulated_cycle": {"about": "Cycle 3 of rev-vdW-DF2's simulation at 250 °C, on each nm². Only the largest amounts are given.", "doses": [{"dose": "NiCl2", "gases_given_off_less_taken_up": {"NiCl2(g)": -1.3, "[NiCl2]2(g)": -0.36}, "left_after_its_purge": {"Cl*": 8.3, "I*": 4.8}}, {"dose": "HI", "gases_given_off_less_taken_up": {"HI(g)": -67000, "I2(g)": 33000, "H2(g)": 33000, "HCl(g)": 2.7, "I(g)": 0.074, "NiI2(g)": 0.0094}, "left_after_its_purge": {"Cl*": 5.6, "I*": 5.1}}, {"dose": "H2", "gases_given_off_less_taken_up": {"HCl(g)": 1.4, "H2(g)": -0.9, "HI(g)": 0.38}, "left_after_its_purge": {"I*": 4.8, "Cl*": 4.2}}]}, "simulated_window_up_to_400_°C": {"rev-vdW-DF2": "150 to 350 °C", "r²SCAN+rVV10": "200 to 375 °C", "optB88-vdW": "125 to 325 °C", "RPBE": "50 to 200 °C", "agreement": "All have one, and share 200 °C.", "rev-vdW-DF2, if every adsorbate crowds every other": "125 to 350 °C", "rev-vdW-DF2, if a metal atom can join or leave the film with one halogen, as at a kink": "150 to 325 °C", "caveat": "Within rev-vdW-DF2's window, a long dose of the precursor by itself favours solid NiCl2. So it would condense at this pressure.", "solids_within_a_cycle": "At 250 °C rev-vdW-DF2 favours solid NiCl2 after NiCl2, by 0.07 eV an atom. The model keeps such atoms on top, for another dose to remove, so a real film may be less pure, or that solid."}}